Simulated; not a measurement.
{"step": "CH3OH* → CH3O* + H*", "face": "NbSi₂(10-12)", "about": "Part of a network of reactions for the thermal atomic layer deposition of NbSi2 on itself. The slab was cut from the crystal at rev-vdW-DF2's lattice (a = 4.810, c = 6.607 Å), and is 7.6 Å thick, with its lowest 52% of atoms held and Si outermost. In rev-vdW-DF2 it had the lowest surface energy, by only 1 to 3%, of 24 endings of 6 low-index faces that aren't polar, each in its smallest cell, at chemical potentials midway between those of the film's equilibria with its two neighbouring solids. In rev-vdW-DF2's tests of this slab with Cl, CO and an adatom, a finer k-mesh than the energies' moved an energy of adsorption by up to 0.006 eV (0.5%), a wider cell (where the site was the same) by 0.01 eV (1.0%), and more held layers by 0.03 eV (2.5%), where the percentages are of those energies' mean size.", "method": "Plane-wave PAW DFT in our DFT code. rev-vdW-DF2 made the structures and vibrations, from starts that learned potentials proposed, and r²SCAN+rVV10, optB88-vdW and RPBE are single points on those structures. optB88-vdW is close kin to rev-vdW-DF2, so their agreement shows little, and RPBE has no dispersion, so it binds large fragments too weakly. A star marks what is adsorbed. Each fragment is alone in its cell on a clean face, where a film that grows is crowded and rough. Energies are electronic, with no zero-point energy unless they say so. The slab is Nb27Si60, with its lowest 45 atoms held, in a cell of 1.53 nm² by 25 Å, with a dipole correction. Its k-mesh is 2×2 shifted for structures and 3×3 shifted for energies, which are extrapolated from a Gaussian smearing of 0.2 eV. Each energy had a search for lower electronic states. rev-vdW-DF2's also tested for a magnet, and the other methods have spin only where it found one. Wavenumbers are with the slab held still, so by the reduced mass the stretch of a bond to one of its atoms is too low, by up to about half where that atom is much the lighter. Reactants and products are each at their lowest found, and apart, from runs that aren't among those timed here. Free molecules and solids were relaxed in rev-vdW-DF2 too, in cells and meshes of their own, and each method has one cutoff for them and the slab. Atoms count as bonded within 1.22 times the sum of their covalent radii plus 0.1 Å, and hollows of different stacking aren't told apart.", "search": "The learned potential PET-MAD began 18 scans and 40 guesses with the bonds half made, and refined the lowest, which it also tried at 24 other places. Another learned potential climbed from 32 copies of the lowest tops. DFT tried 4 of the lowest paths, and a lower one may exist. Moves between sites and conformers are taken to be faster than the step. One calculator jumped between all these structures, which is the likely cause of any warning on its trajectory's energy.", "known_errors": ["Against 15 barriers of small molecules on Ru, Rh, Ir and NiAl, derived from measurements (three are those of functionals that match molecular beams, one of them RPBE), the mean absolute error was 0.41 eV (46% of the mean size) in rev-vdW-DF2, 0.50 (55%) in r²SCAN+rVV10, 0.35 (39%) in optB88-vdW and 0.16 (18%) in RPBE. On average rev-vdW-DF2 put the 7 from the gas 0.56 eV (77%) too low, the 5 splittings on the surface 0.29 eV (31%) too low and the 3 recombinations 0.28 eV (22%) too high. In rev-vdW-DF2, 29 differences between them of over 0.2 eV (0.87 on average) were 58% off, and 86% had the right sign. So rev-vdW-DF2 missed our pass mark (0.2 eV and 25%, with differences under 50% off and 85% right in sign). RPBE met it. Trends between faces are barely tested. No measured case had a halogen, a precursor or a large ligand, or was on Mo or a silicide.", "A random 162 steps were searched again on PET-MAD alone, about three times as hard and from another seed. In rev-vdW-DF2 its top was over 0.1 eV lower (about 14% of a typical barrier) in 24, and that much higher in 11. Only 10 of the lower ones were converged saddles that lead to the products, and those were at most 0.5 eV lower.", "As a test of the program alone, VASP made r²SCAN+rVV10 single points on the same structures for 1099 steps of smaller fragments without spin. Its barriers differed from our DFT code's by a mean 0.004 eV (0.6% of their mean size), and by at most 0.03."], "outcome": "The top is a saddle that was converged on DFT's forces, with a negative curvature along its mode. DFT relaxations from its two sides gave the structures before and after it. Those could stop at 0.05 eV/Å, so either may be a shelf and no true minimum.", "top_above_the_reactants_eV": {"rev-vdW-DF2": 0.38, "r²SCAN+rVV10": 0.41, "optB88-vdW": 0.43, "RPBE": 0.62, "range": "0.24 eV, 52% of their mean size (0.05 eV without RPBE)"}, "top_above_the_free_molecule_eV": {"rev-vdW-DF2": -0.23, "r²SCAN+rVV10": -0.28, "optB88-vdW": -0.2, "RPBE": 0.55, "range": "0.83 eV, 263% of their mean size (0.08 eV without RPBE)", "signs": "differ, but only by RPBE's"}, "reaction_energy_eV": {"rev-vdW-DF2": -1.3, "r²SCAN+rVV10": -1.43, "optB88-vdW": -1.32, "RPBE": -1.08, "range": "0.35 eV, 27% of their mean size (0.13 eV without RPBE)", "signs": "agree"}, "rates": {"about": "By transition-state theory, at kT/h over the highest in free energy of the top and the two sides, with no tunnelling, diffusion or count of equivalent paths. Where two fragments meet, a constant is per site, and is to be multiplied by both coverages. The adsorbate's atoms vibrate harmonically on a rigid slab, with imaginary modes and those under 50 cm⁻¹ raised to that, which understates the entropy of what is loosely bound.", "°C": [200, 300, 400], "forward": {"rev-vdW-DF2_zero_point_change_to_the_top_eV": -0.19, "rev-vdW-DF2_prefactor_over_the_top_at_300_°C_per_s": "1.9e+12", "log10_rate_constant_per_s": {"rev-vdW-DF2": [10.2, 10.6, 10.8], "r²SCAN+rVV10": [9.9, 10.4, 10.7], "optB88-vdW": [9.6, 10.1, 10.5], "RPBE": [7.6, 8.4, 9.0], "range": [2.6, 2.2, 1.8], "range_without_RPBE": [0.6, 0.5, 0.3]}}, "backward": {"rev-vdW-DF2_zero_point_change_to_the_top_eV": -0.08, "rev-vdW-DF2_prefactor_over_the_top_at_300_°C_per_s": "8.8e+12", "log10_rate_constant_per_s": {"rev-vdW-DF2": [-4.2, -1.1, 1.0], "r²SCAN+rVV10": [-5.8, -2.4, -0.1], "optB88-vdW": [-4.9, -1.7, 0.5], "RPBE": [-4.4, -1.3, 0.9], "range": [1.6, 1.3, 1.1], "range_without_RPBE": [1.6, 1.3, 1.1]}}, "from_the_gas": {"about": "Of an ideal gas that is trapped at every collision, and then either leaves or takes this step, on 15 sites a nm².", "collisions_per_site_and_s_at_10_Pa": [14000.0, 13000.0, 12000.0], "log10_chance_per_collision": {"rev-vdW-DF2": [-0.4, -0.8, -1.1], "r²SCAN+rVV10": [-0.2, -0.5, -0.8], "optB88-vdW": [-0.7, -1.1, -1.3], "RPBE": [-8.5, -7.6, -6.9], "range": [8.3, 7.1, 6.1], "range_without_RPBE": [0.5, 0.6, 0.5]}}}, "in_rev-vdW-DF2": {"apart": {"CH3OH*": "O to 1 Nb", "CH3O*": "O to 1 Nb and 1 Si", "H*": "H to 1 Nb and 1 Si"}, "along_the_path": {"before": {"eV_against_the_top_on_the_structures_mesh": -0.32, "parting_O5–H6_Å": 0.98, "bonded": "O to 1 Nb"}, "top": {"eV_against_the_top_on_the_structures_mesh": 0.0, "parting_O5–H6_Å": 1.25, "bonded": "O to 1 Nb and 1 Si"}, "after": {"eV_against_the_top_on_the_structures_mesh": -1.22, "parting_O5–H6_Å": 2.92, "bonded": "O to 1 Nb and 1 Si; H to 1 Nb and 1 Si"}}, "at_the_top": {"bonds_to_the_slab_Å": {"O5–Si(s)": [1.9], "O5–Nb(s)": [2.42]}, "own_bonds_Å": {"C1–H2": 1.1, "C1–H3": 1.1, "C1–H4": 1.1, "C1–O5": 1.46, "O5–H6": 1.25}, "bader_charge_e": -0.45, "bader_charges_e": {"C1": 0.4, "H2": 0.05, "H3": 0.04, "H4": 0.05, "O5": -1.23, "H6": 0.23}, "work_function_eV": {"clean": 4.98, "with_it": 4.49}, "d_band_centre_of_the_bonded_atoms_when_clean_eV": 0.61, "largest_move_of_a_slab_atom_Å": 0.18, "wavenumbers_cm-1": "1188i 91 112 127 257 281 354 620 913 1066 1133 1193 1400 1428 1431 2954 3045 3054", "structure_Å": "C1 0.00 0.00 2.07; H2 -0.84 -0.65 2.36; H3 -0.08 0.99 2.55; H4 0.96 -0.48 2.31; O5 -0.07 0.17 0.62; H6 -1.16 0.58 0.19; Nb(s) 0.18 -1.41 -1.19; Si(s) 1.11 1.17 -0.50"}}, "notes": ["No barrier was sought between the gas and its adsorbed state."], "run_times": ["a search for a fragment's poses with the learned potential PET-MAD (93 atoms): 346 s on 16 vCPUs (AMD EPYC).", "a search for a step's saddles with the learned potential PET-MAD (93 atoms): 1,327 s on 16 vCPUs (Intel Xeon).", "rev-vdW-DF2 search for a saddle and its ends in our DFT code, with the learned potential PET-MAD choosing the steps, 2 runs (93 atoms): 641 to 1,973 s each on 16 vCPUs (Intel Xeon).", "rev-vdW-DF2 relaxation of a slab in our DFT code (87 atoms): 33 s on 16 vCPUs (AMD EPYC).", "rev-vdW-DF2 single point on a slab in our DFT code, with a search for lower electronic states, 3 runs (87 to 93 atoms): 16 to 308 s each on 16 vCPUs (AMD EPYC, Intel Xeon).", "r²SCAN+rVV10 single point on a slab in our DFT code, with a search for lower electronic states, 2 runs (87 to 93 atoms): 89 to 229 s each on 16 vCPUs (AMD EPYC, Intel Xeon).", "optB88-vdW single point on a slab in our DFT code, with a search for lower electronic states, 2 runs (87 to 93 atoms): 48 to 63 s each on 16 vCPUs (AMD EPYC).", "RPBE single point on a slab in our DFT code, with a search for lower electronic states, 2 runs (87 to 93 atoms): 24 to 37 s each on 16 vCPUs (AMD EPYC).", "searches for saddles and their ends with a learned potential, and not DFT (93 atoms): 6 s on one shared H100.", "rev-vdW-DF2 force constants of an adsorbate by finite differences in our DFT code (93 atoms): 631 s on 16 vCPUs (AMD EPYC)."]}